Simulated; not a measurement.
{"formula": "Li2AlO(BO3)", "space_group": "P2_1/c", "property": "infrared spectrum", "method": {"name": "r²SCAN, from the harmonic vibrations at Γ and the Born charges", "program": "dft", "known_error": "In our tests of r²SCAN on 200 measured infrared and Raman lines of 41 crystals, half of the frequencies were within 1.6% and nine in ten within 7%, soft ones worst, but no intensity was compared with a measurement."}, "notes": ["By symmetry, the optical modes are 24Ag + 24Bg, seen in Raman spectra alone; and 23Au + 22Bu, seen in infrared spectra alone.", "Only a few kinds of bond are examined in naming a mode's motion, so it may also stretch others.", "The lines are at their harmonic, transverse frequencies. Stability away from Γ wasn't calculated. Intensities are areas, averaged over directions and for a mole of the formula as it's written. A relative one has the largest as 100, and is null where symmetry forbids the line. Brackets give the direction of the field that is absorbed. Only the main shares of the kinetic energy are given.", "The remaining notes are on the crystal's structure and ground state.", "The gap in r²SCAN is typically 20 to 30% too narrow, by our tests."], "values": {"infrared_active_lines": 45, "strongest_line_cm-1": 1375, "its_intensity_km_per_mol": 932, "total_intensity_km_per_mol": 5046, "highest_polar_longitudinal_frequency_cm-1": 1473, "lines": [{"frequency_cm-1": 102, "symmetry": "Ag", "relative_intensity": null, "raman_active": true, "kinetic_energy": "O 66%, Al 19%"}, {"frequency_cm-1": 109, "symmetry": "Au (∥ b)", "relative_intensity": 0, "raman_active": false, "kinetic_energy": "O 73%", "motion": "shifts BO₃ groups"}, {"frequency_cm-1": 120, "symmetry": "Bg", "relative_intensity": null, "raman_active": true, "kinetic_energy": "O 60%, Al 20%, Li 16%"}, {"frequency_cm-1": 123, "symmetry": "Ag", "relative_intensity": null, "raman_active": true, "kinetic_energy": "O 77%"}, {"frequency_cm-1": 149, "symmetry": "Bg", "relative_intensity": null, "raman_active": true, "kinetic_energy": "O 72%, Al 16%"}, {"frequency_cm-1": 155, "symmetry": "Ag", "relative_intensity": null, "raman_active": true, "kinetic_energy": "O 70%, Li 17%"}, {"frequency_cm-1": 158, "symmetry": "Bu (⊥ b)", "relative_intensity": 2, "raman_active": false, "kinetic_energy": "O 82%"}, {"frequency_cm-1": 179, "symmetry": "Bg", "relative_intensity": null, "raman_active": true, "kinetic_energy": "O 71%, Al 22%"}, {"frequency_cm-1": 179, "symmetry": "Au (∥ b)", "relative_intensity": 0, "raman_active": false, "kinetic_energy": "O 73%"}, {"frequency_cm-1": 181, "symmetry": "Bu (⊥ b)", "relative_intensity": 1, "raman_active": false, "kinetic_energy": "O 69%", "motion": "shifts BO₃ groups"}, {"frequency_cm-1": 202, "symmetry": "Au (∥ b)", "relative_intensity": 0, "raman_active": false, "kinetic_energy": "O 68%, Li 23%"}, {"frequency_cm-1": 208, "symmetry": "Ag", "relative_intensity": null, "raman_active": true, "kinetic_energy": "O 62%, Li 19%"}, {"frequency_cm-1": 209, "symmetry": "Bg", "relative_intensity": null, "raman_active": true, "kinetic_energy": "O 76%, B 17%", "motion": "shifts BO₃ groups"}, {"frequency_cm-1": 231, "symmetry": "Au (∥ b)", "relative_intensity": 0, "raman_active": false, "kinetic_energy": "O 79%"}, {"frequency_cm-1": 234, "symmetry": "Bu (⊥ b)", "relative_intensity": 0, "raman_active": false, "kinetic_energy": "O 68%, Al 16%"}, {"frequency_cm-1": 240, "symmetry": "Ag", "relative_intensity": null, "raman_active": true, "kinetic_energy": "Li 64%, O 28%"}, {"frequency_cm-1": 245, "symmetry": "Bg", "relative_intensity": null, "raman_active": true, "kinetic_energy": "O 62%, Al 19%, Li 15%"}, {"frequency_cm-1": 261, "symmetry": "Ag", "relative_intensity": null, "raman_active": true, "kinetic_energy": "O 65%, Al 26%"}, {"frequency_cm-1": 262, "symmetry": "Au (∥ b)", "relative_intensity": 0, "raman_active": false, "kinetic_energy": "Li 64%, O 30%"}, {"frequency_cm-1": 267, "symmetry": "Bg", "relative_intensity": null, "raman_active": true, "kinetic_energy": "O 83%"}, {"frequency_cm-1": 276, "symmetry": "Au (∥ b)", "relative_intensity": 3, "raman_active": false, "kinetic_energy": "O 66%, Li 21%"}, {"frequency_cm-1": 279, "symmetry": "Bu (⊥ b)", "relative_intensity": 12, "raman_active": false, "kinetic_energy": "O 74%", "motion": "turns BO₃ groups"}, {"frequency_cm-1": 283, "symmetry": "Ag", "relative_intensity": null, "raman_active": true, "kinetic_energy": "O 52%, Al 25%, Li 17%"}, {"frequency_cm-1": 305, "symmetry": "Ag", "relative_intensity": null, "raman_active": true, "kinetic_energy": "O 57%, Li 23%, Al 17%"}, {"frequency_cm-1": 311, "symmetry": "Bg", "relative_intensity": null, "raman_active": true, "kinetic_energy": "O 45%, Li 36%"}, {"frequency_cm-1": 317, "symmetry": "Au (∥ b)", "relative_intensity": 1, "raman_active": false, "kinetic_energy": "O 56%, Al 36%"}, {"frequency_cm-1": 318, "symmetry": "Bu (⊥ b)", "relative_intensity": 14, "raman_active": false, "kinetic_energy": "Li 72%, O 26%"}, {"frequency_cm-1": 323, "symmetry": "Ag", "relative_intensity": null, "raman_active": true, "kinetic_energy": "O 68%, Al 19%"}, {"frequency_cm-1": 330, "symmetry": "Au (∥ b)", "relative_intensity": 4, "raman_active": false, "kinetic_energy": "O 43%, Al 32%, Li 24%"}, {"frequency_cm-1": 347, "symmetry": "Bg", "relative_intensity": null, "raman_active": true, "kinetic_energy": "Li 80%, O 19%"}, {"frequency_cm-1": 361, "symmetry": "Bu (⊥ b)", "relative_intensity": 0, "raman_active": false, "kinetic_energy": "O 58%, Li 21%, Al 18%"}, {"frequency_cm-1": 366, "symmetry": "Bg", "relative_intensity": null, "raman_active": true, "kinetic_energy": "O 46%, Li 39%"}, {"frequency_cm-1": 377, "symmetry": "Bu (⊥ b)", "relative_intensity": 21, "raman_active": false, "kinetic_energy": "O 59%, Li 29%"}, {"frequency_cm-1": 386, "symmetry": "Bg", "relative_intensity": null, "raman_active": true, "kinetic_energy": "Li 70%, O 22%"}, {"frequency_cm-1": 389, "symmetry": "Au (∥ b)", "relative_intensity": 0, "raman_active": false, "kinetic_energy": "O 48%, Li 39%"}, {"frequency_cm-1": 398, "symmetry": "Au (∥ b)", "relative_intensity": 4, "raman_active": false, "kinetic_energy": "Li 86%"}, {"frequency_cm-1": 401, "symmetry": "Ag", "relative_intensity": null, "raman_active": true, "kinetic_energy": "Li 64%, O 27%"}, {"frequency_cm-1": 416, "symmetry": "Bu (⊥ b)", "relative_intensity": 1, "raman_active": false, "kinetic_energy": "Li 69%, O 23%"}, {"frequency_cm-1": 423, "symmetry": "Bu (⊥ b)", "relative_intensity": 10, "raman_active": false, "kinetic_energy": "Li 51%, O 40%"}, {"frequency_cm-1": 425, "symmetry": "Ag", "relative_intensity": null, "raman_active": true, "kinetic_energy": "Li 70%, O 24%"}, {"frequency_cm-1": 425, "symmetry": "Bg", "relative_intensity": null, "raman_active": true, "kinetic_energy": "Li 55%, O 28%, Al 16%"}, {"frequency_cm-1": 433, "symmetry": "Au (∥ b)", "relative_intensity": 3, "raman_active": false, "kinetic_energy": "Li 77%, O 18%"}, {"frequency_cm-1": 433, "symmetry": "Bu (⊥ b)", "relative_intensity": 13, "raman_active": false, "kinetic_energy": "Li 82%"}, {"frequency_cm-1": 435, "symmetry": "Ag", "relative_intensity": null, "raman_active": true, "kinetic_energy": "Li 76%, O 20%"}, {"frequency_cm-1": 452, "symmetry": "Bg", "relative_intensity": null, "raman_active": true, "kinetic_energy": "Li 63%, O 33%"}, {"frequency_cm-1": 459, "symmetry": "Ag", "relative_intensity": null, "raman_active": true, "kinetic_energy": "Li 75%"}, {"frequency_cm-1": 475, "symmetry": "Bu (⊥ b)", "relative_intensity": 17, "raman_active": false, "kinetic_energy": "Li 59%, O 33%"}, {"frequency_cm-1": 481, "symmetry": "Bg", "relative_intensity": null, "raman_active": true, "kinetic_energy": "Li 47%, O 36%"}, {"frequency_cm-1": 485, "symmetry": "Au (∥ b)", "relative_intensity": 20, "raman_active": false, "kinetic_energy": "Li 63%, O 32%"}, {"frequency_cm-1": 491, "symmetry": "Ag", "relative_intensity": null, "raman_active": true, "kinetic_energy": "O 60%, Li 26%"}, {"frequency_cm-1": 495, "symmetry": "Bu (⊥ b)", "relative_intensity": 14, "raman_active": false, "kinetic_energy": "Li 54%, O 27%, Al 18%"}, {"frequency_cm-1": 507, "symmetry": "Bg", "relative_intensity": null, "raman_active": true, "kinetic_energy": "Li 63%, O 21%"}, {"frequency_cm-1": 511, "symmetry": "Au (∥ b)", "relative_intensity": 8, "raman_active": false, "kinetic_energy": "Li 65%, O 28%"}, {"frequency_cm-1": 523, "symmetry": "Ag", "relative_intensity": null, "raman_active": true, "kinetic_energy": "O 48%, Li 35%"}, {"frequency_cm-1": 534, "symmetry": "Au (∥ b)", "relative_intensity": 5, "raman_active": false, "kinetic_energy": "Li 77%, O 22%"}, {"frequency_cm-1": 548, "symmetry": "Ag", "relative_intensity": null, "raman_active": true, "kinetic_energy": "Li 64%, O 28%"}, {"frequency_cm-1": 558, "symmetry": "Bu (⊥ b)", "relative_intensity": 13, "raman_active": false, "kinetic_energy": "O 46%, Li 42%"}, {"frequency_cm-1": 570, "symmetry": "Bg", "relative_intensity": null, "raman_active": true, "kinetic_energy": "O 52%, Al 21%, Li 19%"}, {"frequency_cm-1": 579, "symmetry": "Au (∥ b)", "relative_intensity": 0, "raman_active": false, "kinetic_energy": "O 58%, Al 35%"}, {"frequency_cm-1": 590, "symmetry": "Au (∥ b)", "relative_intensity": 0, "raman_active": false, "kinetic_energy": "O 75%", "motion": "bends BO₃ groups"}, {"frequency_cm-1": 592, "symmetry": "Bg", "relative_intensity": null, "raman_active": true, "kinetic_energy": "O 56%, Li 32%"}, {"frequency_cm-1": 600, "symmetry": "Bu (⊥ b)", "relative_intensity": 3, "raman_active": false, "kinetic_energy": "O 55%, Li 36%"}, {"frequency_cm-1": 611, "symmetry": "Ag", "relative_intensity": null, "raman_active": true, "kinetic_energy": "O 77%", "motion": "bends BO₃ groups"}, {"frequency_cm-1": 617, "symmetry": "Bg", "relative_intensity": null, "raman_active": true, "kinetic_energy": "O 48%, Li 34%"}, {"frequency_cm-1": 624, "symmetry": "Bu (⊥ b)", "relative_intensity": 14, "raman_active": false, "kinetic_energy": "Al 45%, O 42%", "motion": "stretches Al–O"}, {"frequency_cm-1": 629, "symmetry": "Au (∥ b)", "relative_intensity": 9, "raman_active": false, "kinetic_energy": "Al 42%, O 42%", "motion": "stretches Al–O"}, {"frequency_cm-1": 630, "symmetry": "Ag", "relative_intensity": null, "raman_active": true, "kinetic_energy": "Al 53%, O 34%"}, {"frequency_cm-1": 704, "symmetry": "Bu (⊥ b)", "relative_intensity": 7, "raman_active": false, "kinetic_energy": "Al 39%, O 37%, B 21%"}, {"frequency_cm-1": 718, "symmetry": "Bg", "relative_intensity": null, "raman_active": true, "kinetic_energy": "Al 60%, O 36%", "motion": "stretches Al–O"}, {"frequency_cm-1": 730, "symmetry": "Au (∥ b)", "relative_intensity": 0, "raman_active": false, "kinetic_energy": "B 47%, O 46%", "motion": "bends BO₃ groups"}, {"frequency_cm-1": 739, "symmetry": "Bu (⊥ b)", "relative_intensity": 26, "raman_active": false, "kinetic_energy": "O 45%, Al 27%, B 26%"}, {"frequency_cm-1": 758, "symmetry": "Bg", "relative_intensity": null, "raman_active": true, "kinetic_energy": "B 51%, O 42%", "motion": "bends BO₃ groups"}, {"frequency_cm-1": 758, "symmetry": "Ag", "relative_intensity": null, "raman_active": true, "kinetic_energy": "O 46%, B 43%", "motion": "bends BO₃ groups"}, {"frequency_cm-1": 759, "symmetry": "Bu (⊥ b)", "relative_intensity": 12, "raman_active": false, "kinetic_energy": "O 60%, B 33%", "motion": "bends BO₃ groups"}, {"frequency_cm-1": 783, "symmetry": "Ag", "relative_intensity": null, "raman_active": true, "kinetic_energy": "O 59%, B 26%", "motion": "bends BO₃ groups"}, {"frequency_cm-1": 785, "symmetry": "Bg", "relative_intensity": null, "raman_active": true, "kinetic_energy": "O 64%, B 19%, Al 16%", "motion": "bends BO₃ groups"}, {"frequency_cm-1": 792, "symmetry": "Au (∥ b)", "relative_intensity": 6, "raman_active": false, "kinetic_energy": "O 54%, B 26%, Al 18%", "motion": "bends BO₃ groups"}, {"frequency_cm-1": 870, "symmetry": "Bu (⊥ b)", "relative_intensity": 32, "raman_active": false, "kinetic_energy": "O 84%", "motion": "stretches Al–O"}, {"frequency_cm-1": 886, "symmetry": "Au (∥ b)", "relative_intensity": 45, "raman_active": false, "kinetic_energy": "O 72%, Al 27%", "motion": "stretches Al–O"}, {"frequency_cm-1": 886, "symmetry": "Ag", "relative_intensity": null, "raman_active": true, "kinetic_energy": "O 72%, Al 27%", "motion": "stretches Al–O"}, {"frequency_cm-1": 911, "symmetry": "Bg", "relative_intensity": null, "raman_active": true, "kinetic_energy": "O 84%, Al 15%", "motion": "stretches Al–O"}, {"frequency_cm-1": 958, "symmetry": "Au (∥ b)", "relative_intensity": 4, "raman_active": false, "kinetic_energy": "O 91%", "motion": "stretches B–O symmetrically"}, {"frequency_cm-1": 963, "symmetry": "Bu (⊥ b)", "relative_intensity": 11, "raman_active": false, "kinetic_energy": "O 90%", "motion": "stretches B–O symmetrically"}, {"frequency_cm-1": 965, "symmetry": "Ag", "relative_intensity": null, "raman_active": true, "kinetic_energy": "O 92%", "motion": "stretches B–O symmetrically"}, {"frequency_cm-1": 970, "symmetry": "Bg", "relative_intensity": null, "raman_active": true, "kinetic_energy": "O 85%", "motion": "stretches B–O"}, {"frequency_cm-1": 1166, "symmetry": "Ag", "relative_intensity": null, "raman_active": true, "kinetic_energy": "B 71%, O 28%", "motion": "stretches B–O antisymmetrically"}, {"frequency_cm-1": 1174, "symmetry": "Bg", "relative_intensity": null, "raman_active": true, "kinetic_energy": "B 70%, O 29%", "motion": "stretches B–O antisymmetrically"}, {"frequency_cm-1": 1200, "symmetry": "Bu (⊥ b)", "relative_intensity": 25, "raman_active": false, "kinetic_energy": "B 69%, O 30%", "motion": "stretches B–O antisymmetrically"}, {"frequency_cm-1": 1217, "symmetry": "Au (∥ b)", "relative_intensity": 69, "raman_active": false, "kinetic_energy": "B 68%, O 31%", "motion": "stretches B–O antisymmetrically"}, {"frequency_cm-1": 1375, "symmetry": "Bu (⊥ b)", "relative_intensity": 100, "raman_active": false, "kinetic_energy": "B 72%, O 27%", "motion": "stretches B–O antisymmetrically"}, {"frequency_cm-1": 1382, "symmetry": "Bg", "relative_intensity": null, "raman_active": true, "kinetic_energy": "B 71%, O 28%", "motion": "stretches B–O antisymmetrically"}, {"frequency_cm-1": 1388, "symmetry": "Ag", "relative_intensity": null, "raman_active": true, "kinetic_energy": "B 72%, O 28%", "motion": "stretches B–O antisymmetrically"}, {"frequency_cm-1": 1431, "symmetry": "Au (∥ b)", "relative_intensity": 6, "raman_active": false, "kinetic_energy": "B 71%, O 28%", "motion": "stretches B–O antisymmetrically"}]}, "structure": {"cell": {"a": 6.282, "b": 5.049, "c": 10.27, "beta": 95.79}, "sites": [["Li", "4e", 0.1061, 0.1368, 0.2882], ["Li", "4e", 0.2257, 0.1714, 0.5721], ["Al", "4e", 0.4988, 0.6489, 0.658], ["B", "4e", 0.2013, 0.6773, 0.4409], ["O", "4e", 0.0505, 0.7022, 0.8598], ["O", "4e", 0.2642, 0.087, 0.9206], ["O", "4e", 0.3026, 0.6942, 0.0495], ["O", "4e", 0.3992, 0.1441, 0.2157]], "relaxed_in": "r²SCAN", "starting_structure": "a measured one from the Crystallography Open Database"}, "ground_state": {"method": "r²SCAN", "program": "dft", "energy_above_hull_meV_per_atom": 13, "magnetic_order": "none"}, "notes_on_the_results": {"notes": ["The Born charges, as means over directions and each element's atoms, are 1.03 for Li, 2.55 for Al, 1.98 for B and −1.65 for O. A line's dipole needn't follow from the mean Born charges, since their principal values run from 0.73 to 2.77 for B and from −2.43 to −0.94 for O."]}, "run_times": {"this_property": ["r²SCAN DFPT Γ-point phonons, permittivity and Born charges with their ground state (32 atoms, 32 k-points, further k-points of its own for the field's response): 45 s on 16 vCPUs (AMD EPYC)."]}}